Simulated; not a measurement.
{"formula": "CuInGeS4", "space_group": "I-4", "property": "phonon spectrum", "method": {"name": "harmonic phonons by finite displacements in r²SCAN", "program": "The DFT code for the forces and phonopy 4.13 for the interpolation, with our own scripts for the force constants and sums", "known_error": "In our tests of r²SCAN on insulators without moments, the highest optical frequency at Γ, without any longitudinal shift, was typically 1.3% from the measured one (91 crystals) and the entropy at 298 K 1.2% (62), with nine in ten within about 6 and 4%, but one soft polar mode was 30% too low."}, "notes": ["The force constants are from frozen waves at 4 distinct wavevectors, on a superlattice that is at least 11 Å across.", "The LO–TO splitting is from Born charges and ε∞ found by perturbation theory with r²SCAN.", "The optical frequencies at Γ are without the shift of the longitudinal modes.", "The sums over the modes are given whether or not the crystal survives to each temperature, and leave out anharmonicity and thermal expansion.", "An instability between the calculated wavevectors could be missed, as could a weak one to a uniform strain.", "The Debye temperature is that of a Debye spectrum with the same mean frequency, and can lie far from the usual one, which rests on the sound waves.", "The dispersion's lines are in the reciprocal axes of the conventional cell, and run from Γ up to the wave that doubles the primitive cell. A point with * is interpolated, which is least sure for the lowest branches, and can make a real mode imaginary. At ζ = 0 the longitudinal modes have their shift for that direction.", "Wavevectors q are in the reciprocal axes of the conventional cell.", "The remaining notes are on the crystal's structure and ground state.", "r²SCAN puts Cu's and Ag's filled d levels too high, so such a compound's gap is typically 0.6 to 1.1 eV too narrow, and can close."], "values": {"has_imaginary_modes": false, "highest_frequency_cm-1": 397, "optical_frequencies_at_gamma_cm-1": [84, 84, 90, 112, 112, 176, 201, 211, 217, 217, 295, 304, 304, 336, 355, 357, 382, 382], "highest_longitudinal_frequency_at_gamma_cm-1": 397, "frequencies_at_zone_boundary_cm-1": {"q = (1/2, 0, 1/2)": [47, 67, 77, 79, 90, 97, 107, 110, 163, 208, 211, 212, 214, 286, 307, 328, 330, 353, 366, 386, 393], "q = (1/2, 1/2, 0)": [52, 59, 69, 76, 82, 99, 107, 111, 169, 205, 208, 216, 217, 293, 310, 319, 327, 354, 370, 383, 390], "q = (0, 0, 1)": [66, 66, 79, 80, 80, 102, 109, 109, 150, 197, 210, 210, 226, 305, 313, 313, 328, 350, 385, 385, 390]}, "dispersion_cm-1": {"(ζ, 0, 0)": {"ζ = 0": [0, 0, 0, 84, 86, 90, 112, 114, 176, 201, 211, 217, 218, 295, 304, 325, 336, 355, 357, 382, 397], "ζ = 1/4*": [34, 41, 52, 81, 86, 91, 110, 112, 172, 203, 209, 217, 217, 290, 304, 329, 335, 355, 359, 384, 395], "ζ = 1/2*": [56, 68, 72, 77, 90, 94, 104, 113, 163, 206, 209, 214, 217, 287, 305, 327, 333, 353, 366, 387, 392], "ζ = 3/4*": [67, 70, 72, 83, 85, 96, 105, 114, 154, 202, 210, 213, 221, 298, 309, 317, 331, 351, 377, 387, 390], "ζ = 1": [66, 66, 79, 80, 80, 102, 109, 109, 150, 197, 210, 210, 226, 305, 313, 313, 328, 350, 385, 385, 390]}, "(ζ, ζ, 0)": {"ζ = 0": [0, 0, 0, 84, 86, 90, 112, 114, 176, 201, 211, 217, 218, 295, 304, 325, 336, 355, 357, 382, 397], "ζ = 1/8*": [25, 29, 40, 84, 87, 88, 111, 112, 174, 202, 209, 217, 218, 292, 305, 324, 338, 355, 358, 383, 396], "ζ = 1/4*": [43, 54, 68, 80, 83, 92, 107, 110, 171, 205, 208, 217, 218, 287, 306, 324, 337, 354, 362, 384, 393], "ζ = 3/8*": [50, 67, 68, 77, 81, 97, 105, 110, 169, 206, 208, 216, 218, 289, 307, 324, 330, 354, 367, 384, 391], "ζ = 1/2": [52, 59, 69, 76, 82, 99, 107, 111, 169, 205, 208, 216, 217, 293, 310, 319, 327, 354, 370, 383, 390]}, "(0, 0, ζ)": {"ζ = 0": [0, 0, 0, 84, 84, 93, 112, 112, 176, 211, 217, 217, 217, 295, 304, 304, 341, 355, 382, 382, 388], "ζ = 1/4*": [22, 22, 36, 84, 84, 91, 112, 112, 173, 207, 216, 216, 220, 297, 305, 305, 339, 354, 383, 383, 388], "ζ = 1/2*": [43, 43, 68, 84, 84, 87, 111, 111, 165, 201, 214, 214, 223, 300, 309, 309, 335, 353, 384, 384, 389], "ζ = 3/4*": [59, 59, 81, 82, 82, 92, 109, 109, 155, 198, 211, 211, 225, 304, 312, 312, 330, 351, 385, 385, 390], "ζ = 1": [66, 66, 79, 80, 80, 102, 109, 109, 150, 197, 210, 210, 226, 305, 313, 313, 328, 350, 385, 385, 390]}}, "density_of_states": {"bin_width_cm-1": 20, "percent_of_modes": [0, 1, 5, 10, 12, 10, 0, 1, 4, 0, 18, 1, 0, 0, 5, 6, 8, 5, 4, 10]}, "mean_frequency_cm-1": 211, "mean_frequency_by_element_cm-1": {"Cu": 113, "In": 123, "Ge": 207, "S": 258}, "debye_temperature_of_the_mean_frequency_K": 404, "widest_gap_cm-1": 60, "branch_groups": [{"branches": 8, "range_cm-1": [0, 115], "kinetic_energy_percent": {"In": 29, "Cu": 28, "S": 28, "Ge": 15}}, {"branches": 1, "range_cm-1": [150, 176], "kinetic_energy_percent": {"Ge": 56, "S": 24, "In": 10}}, {"branches": 4, "range_cm-1": [197, 226], "kinetic_energy_percent": {"S": 74, "Cu": 15}}, {"branches": 4, "range_cm-1": [286, 341], "kinetic_energy_percent": {"S": 88}}, {"branches": 4, "range_cm-1": [350, 397], "kinetic_energy_percent": {"S": 76, "Ge": 23}}], "zero_point_energy_meV_per_atom": 39.1, "vibrational_free_energy_meV_per_atom": {"50 K": 39, "100 K": 35, "200 K": 17, "298 K": -10, "600 K": -135, "1000 K": -359}, "vibrational_entropy_J_per_K_mol_atoms": {"50 K": 3.9, "100 K": 10.7, "200 K": 22.3, "298 K": 30.8, "600 K": 47.3, "1000 K": 59.8}, "isochoric_heat_capacity_J_per_K_mol_atoms": {"50 K": 6.8, "100 K": 13.2, "200 K": 20.0, "298 K": 22.4, "600 K": 24.3, "1000 K": 24.7}, "isochoric_specific_heat_at_298_K_J_per_g_K": 0.414, "mean_on_site_force_constant_N_per_m": {"Cu": 61, "In": 154, "Ge": 251, "S": 146}, "rms_displacement_along_one_axis_at_298_K_Å": {"Cu": 0.13, "In": 0.107, "Ge": 0.098, "S": 0.107}, "rms_displacement_along_one_axis_at_0_K_Å": {"Cu": 0.054, "In": 0.041, "Ge": 0.042, "S": 0.053}, "rms_displacement_by_axis_at_298_K_Å": {"Cu": {"c": 0.127, "perpendicular to c": 0.131}, "In": {"c": 0.114, "perpendicular to c": 0.103}, "Ge": {"c": 0.091, "perpendicular to c": 0.101}, "S": {"c": 0.112, "perpendicular to c": 0.105}}}, "structure": {"cell": {"a": 5.573, "c": 10.092}, "sites": [["Cu", "2a", 0, 0, 0], ["In", "2b", 0, 0, 0.5], ["Ge", "2c", 0, 0.5, 0.25], ["S", "8g", 0.2264, 0.2444, 0.1342]], "relaxed_in": "r²SCAN", "starting_structure": "a calculated one from the Materials Project"}, "ground_state": {"method": "r²SCAN", "program": "dft", "energy_above_hull_meV_per_atom": 0, "magnetic_order": "none"}, "notes_on_the_results": {"notes": ["The zone's boundary is listed only where a wave doubles the cell. The softest mode there has 37% of its kinetic energy on In, 26% on S, 19% on Ge and 17% on Cu. In moves furthest."]}, "run_times": {"this_property": ["r²SCAN single point, 51 runs: from 11 s (7 atoms, 128 k-points) to 34 s (14 atoms, 64 k-points) on 4 vCPUs (AMD EPYC), summing to 23 min.", "r²SCAN DFPT permittivity and Born charges with their ground state (7 atoms, 5×5×5 k-mesh, further k-points of its own for the field's response): 17 s on 16 vCPUs (AMD EPYC).", "phonopy, phonon spectrum and thermal properties from given force constants (7 atoms): 4 s on 4 vCPUs (Intel Xeon).", "phonopy, phonon density of states from given force constants (7 atoms): 3 s on 4 vCPUs (Intel Xeon).", "phonopy, phonon dispersion from given force constants (7 atoms): 2 s on 4 vCPUs (Intel Xeon).", "Together these used 96 vCPU-minutes."]}}